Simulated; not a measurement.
{"material": "PtGe₂ on InGaAs₂(110)", "family": "semiconductors under one contact", "design": {"semiconductor": "InGaAs2", "face": "(110)", "contact": "PtGe2"}, "name": "PtGe₂ on InGaAs₂(110)", "semiconductor": "InGaAs2", "semiconductor_face": "(110)", "contact": "PtGe2", "contact_structure": "CaCl₂ type", "contact_space_group": "Pnnm", "spin": "none, so any magnetic order is left out", "terminating_element": null, "segregated_element": null, "method": "Periodic cells of alternating semiconductor and contact, each with two interfaces and its own orientation of the contact, which takes the strain. The learned potential PET-MAD chose each cell's endings and arrangement. Our DFT code then relaxed all but the semiconductor's middle in r²SCAN (PAW, 480 eV). A barrier joins r²SCAN's Fermi level to the bulk's HSE06 band edges through the electrostatic potential in that middle, with spin–orbit coupling in the valence edge. It and the interface energy are means of the cell's two interfaces. The interface energy is against the bulk semiconductor and the strained contact, whose strain energy is the learned potential's, at the chemical potentials given, which are in the middle of any range that is left free, and against the pure element for any added atoms. That with no reservoir has each cell at the potentials that favour it least, of those that the two crystals allow with the difference between the two mixed elements held as given. A relaxation has settled once its forces are under 0.12 eV/Å and the next step promises under 0.03 eV, or once they are under 0.35 eV/Å and two steps have gained under 0.03 eV.", "check_against_measurements": {"summary": "The calculated electron barriers were compared with 84 published values, for cleanly laid metals and a few silicides on 16 semiconductors, and their difference between two semiconductors under one contact was 0.42 eV off (root mean square), or 0.38 eV without two partly finished cases. Diamond, SiC, GaN and ZnO were then set aside, as their barriers had been 0.6 to 1.2 eV off in separate checks of changing the contact, and on the other eleven it was 0.30 eV off, against 0.58 eV for predicting none, with barriers that were 0.16 eV too low on average, and nearly 0.4 eV on ZnS, ZnTe and CdTe. The difference between two contacts on one III–V crystal was worse than predicting none, and so was that between two nitrides or other such compounds on Si or Ge. On Ge, counting a later comparison, six of the seven contacts that were calculated under 0.35 eV measure 0.49 to 0.60. The ordered alloys, InAs, GaSb, AlSb, AlP, BP, BAs, BeTe, CdSe, the polar faces of CdS, compound contacts on any of these but Si and Ge, hole barriers, interface energies and the effect of changing the face are unchecked.", "properties": {"electron barrier": {"bar": "missed, with an error in a change of 0.42 eV, against a bar of 0.40 and 1.50 for predicting no change, once two partly finished cases are counted", "least_change_taken_as_resolved": "0.45 eV"}}, "failed": {"a barrier's change between two contacts on one III–V crystal": "an error in a change of 0.22 eV, against a bar of 0.40 and 0.17 for predicting no change", "a barrier's change between two nitrides or other such compounds on Si or Ge": "an error in a change of 0.36 eV, against a bar of 0.40 and 0.26 for predicting no change"}}, "notes": ["arsenic's chemical potential is against its layers as r²SCAN relaxed them, which lie much further apart than in grey arsenic", "every interface is clean and at 0 K; the search lets the outer 3 to 4 Å of each crystal mix, which for a reactive metal can take up most or all of the contact, as that may be only 11 Å thick", "the search is short and can miss the lowest arrangement, and the barriers have no image lowering or band bending", "the k-mesh is shifted to leave out the zone's centre, so states at a band's very edge aren't sampled; a negative barrier means that the Fermi level lies in the band, and its size is rough", "VASP supplied the band edges' small steps from the k-mesh to the true extrema, and the spin–orbit shift", "the two mixed elements' chemical potentials differ as the energies of formation of InAs and GaAs do, or as nearly as the contact allows", "InGaAs₂ is an ordered crystal, which stands for the alloy with equal parts"], "caution": "Some of these results are doubtful; see the notes after them.", "electron_barrier_eV": 0.19, "hole_barrier_eV": 0.33, "hse06_band_gap_eV": 0.52, "interface_energy_J_per_m2": 0.51, "interface_energy_with_no_reservoir_J_per_m2": 0.72, "values_are": "means over the cells", "cells_without_a_result": 0, "barrier_standard_error_eV": 0.07, "barrier_standard_error_is": "from the 0.14 eV by which such a contact's cells usually scatter", "chemical_potentials_against_the_elements_eV": {"In": -0.36, "Ga": -0.49, "As": -0.36, "Pt": -0.49, "Ge": -0.24}, "cells": [{"contact_face": "(001)", "contact_strains_percent": [2.8, 0.2], "area_angstrom2": 73.8, "formula": "As39Ga18Ge35In22Pt18", "electron_barrier_eV": 0.15, "hole_barrier_eV": 0.37, "interface_energy_J_per_m2": 0.53, "k_mesh": [4, 2, 1], "largest_force_eV_per_angstrom": 0.083, "relaxation_settled": true, "thickest_mixed_layer_angstrom": 0.0, "contact_atoms": 53, "contact_atoms_over_3.6_angstrom_from_the_semiconductors": 32, "structure_from_the_learned_potential": {"lattice_angstrom": [[0.0, 5.92, 0.0], [-12.462, 0.0, 0.0], [-2.925, -0.127, 40.499]], "species": ["Ge", "Ge", "Ge", "Pt", "Pt", "Ge", "Pt", "Ge", "Pt", "Ge", "Ge", "Ge", "Ge", "Pt", "Pt", "Ge", "Ge", "In", "In", "As", "As", "In", "In", "As", "Ga", "As", "Ga", "Ga", "As", "As", "As", "As", "As", "In", "In", "In", "Ga", "Ga", "Ga", "As", "As", "As", "As", "In", "As", "In", "As", "In", "Ga", "As", "Ga", "As", "Ga", "As", "As", "In", "As", "In", "As", "In", "Ga", "As", "Ga", "As", "Ga", "As", "As", "In", "As", "In", "As", "In", "Ga", "As", "Ga", "As", "Ga", "As", "As", "As", "As", "In", "In", "In", "Ga", "Ga", "Ga", "As", "As", "As", "As", "As", "As", "In", "In", "In", "Ge", "Pt", "Pt", "Ge", "Ge", "Ge", "Ge", "Ge", "Pt", "Ge", "Ge", "Pt", "Ge", "Pt", "Pt", "Ge", "Ge", "Ge", "Pt", "Pt", "Ge", "Ge", "Ge", "Ge", "Ge", "Ge", "Ge", "Ge", "Pt", "Pt", "Pt", "Pt", "Ge", "Ge", "Ge", "Ge"], "cartesian_positions_angstrom": [[-8.752, 1.555, -18.463], [-4.104, 5.526, -18.406], [-10.36, 5.528, -18.44], [-6.423, 0.625, -18.423], [-0.202, 0.597, -18.403], [-2.53, 1.609, -18.327], [-9.512, 3.536, -17.178], [-7.211, 4.583, -17.007], [-3.356, 3.632, -16.917], [-11.875, 2.56, -16.929], [-1.029, 4.58, -16.885], [-5.635, 2.568, -16.863], [-2.493, 1.476, -15.633], [-0.099, 0.571, -15.49], [-6.636, 0.697, -15.497], [-4.262, 5.587, -15.441], [-8.746, 2.081, -15.369], [-10.11, 5.239, -15.203], [-11.066, 2.272, -13.868], [-7.836, 4.984, -13.808], [-0.027, 4.733, -13.611], [-6.236, 2.718, -13.643], [-2.054, 2.959, -13.483], [-4.195, 4.442, -13.294], [-8.231, 5.943, -11.506], [-10.388, 1.32, -11.492], [-12.435, 5.857, -11.359], [-4.177, 5.936, -11.331], [-2.044, 1.314, -11.418], [-6.211, 1.424, -11.364], [-8.323, 4.583, -9.407], [-0.001, 4.505, -9.316], [-4.134, 4.572, -9.281], [-10.369, 2.944, -9.413], [-2.09, 2.931, -9.352], [-6.232, 3.022, -9.31], [-8.316, 5.921, -7.285], [-12.448, 5.918, -7.264], [-4.149, 5.942, -7.234], [-10.378, 1.376, -7.299], [-6.236, 1.369, -7.274], [-2.065, 1.357, -7.262], [-8.308, 4.557, -5.193], [-10.385, 2.96, -5.193], [-4.154, 4.557, -5.193], [-6.231, 2.96, -5.193], [-12.462, 4.557, -5.193], [-2.077, 2.96, -5.193], [-8.308, 0.0, -3.116], [-10.385, 1.363, -3.116], [-4.154, 0.0, -3.116], [-6.231, 1.363, -3.116], [-12.462, 0.0, -3.116], [-2.077, 1.363, -3.116], [-8.308, 4.557, -1.038], [-10.385, 2.96, -1.038], [-4.154, 4.557, -1.038], [-6.231, 2.96, -1.038], [-12.462, 4.557, -1.038], [-2.077, 2.96, -1.038], [-8.308, 0.0, 1.038], [-10.385, 1.363, 1.038], [-4.154, 0.0, 1.038], [-6.231, 1.363, 1.038], [-12.462, 0.0, 1.038], [-2.077, 1.363, 1.038], [-8.308, 4.557, 3.116], [-10.385, 2.96, 3.116], [-4.154, 4.557, 3.116], [-6.231, 2.96, 3.116], [-12.462, 4.557, 3.116], [-2.077, 2.96, 3.116], [-8.308, 0.0, 5.193], [-10.385, 1.363, 5.193], [-4.154, 0.0, 5.193], [-6.231, 1.363, 5.193], [-12.462, 0.0, 5.193], [-2.077, 1.363, 5.193], [-12.456, 4.526, 7.208], [-4.196, 4.541, 7.261], [-8.283, 4.549, 7.283], [-2.087, 2.973, 7.267], [-10.381, 2.957, 7.278], [-6.239, 2.908, 7.322], [-8.3, 6.003, 9.298], [-0.025, 5.767, 9.329], [-4.144, 5.929, 9.308], [-2.055, 1.284, 9.264], [-10.424, 1.311, 9.32], [-6.226, 1.466, 9.53], [-0.045, 4.174, 11.26], [-3.904, 4.728, 11.45], [-8.559, 4.802, 11.488], [-2.274, 2.564, 11.524], [-10.215, 2.637, 11.572], [-6.187, 3.347, 11.615], [-0.772, 5.381, 13.244], [-3.111, 0.456, 13.265], [-9.349, 0.525, 13.383], [-5.376, 1.449, 13.374], [-7.045, 5.56, 13.562], [-11.703, 1.387, 13.628], [-2.336, 2.429, 14.656], [-8.577, 2.491, 14.706], [-6.26, 3.495, 14.722], [-3.912, 4.439, 14.725], [-10.201, 4.471, 14.748], [-0.046, 3.474, 14.815], [-5.448, 1.488, 16.154], [-3.122, 0.485, 16.191], [-9.356, 0.49, 16.246], [-0.819, 5.398, 16.234], [-11.694, 1.455, 16.278], [-7.03, 5.414, 16.316], [-6.224, 3.424, 17.696], [-0.009, 3.423, 17.708], [-8.545, 2.451, 17.681], [-2.342, 2.439, 17.66], [-3.915, 4.433, 17.67], [-10.144, 4.416, 17.673], [-7.019, 5.389, 19.188], [-0.816, 5.406, 19.138], [-5.441, 1.474, 19.16], [-11.668, 1.44, 19.162], [-3.134, 0.47, 19.147], [-9.342, 0.47, 19.158], [-6.226, 3.419, 20.634], [-0.012, 3.433, 20.533], [-8.542, 2.445, 20.64], [-2.346, 2.44, 20.617], [-3.923, 4.429, 20.645], [-10.135, 4.42, 20.604]]}, "structure_relaxed_in_r2scan": {"lattice_angstrom": [[0.0, 5.92, 0.0], [-12.462, 0.0, 0.0], [-2.916, -0.129, 40.448]], "species": ["Ge", "Ge", "Ge", "Pt", "Pt", "Ge", "Pt", "Ge", "Pt", "Ge", "Ge", "Ge", "Ge", "Pt", "Pt", "Ge", "Ge", "In", "In", "As", "As", "In", "In", "As", "Ga", "As", "Ga", "Ga", "As", "As", "As", "As", "As", "In", "In", "In", "Ga", "Ga", "Ga", "As", "As", "As", "As", "In", "As", "In", "As", "In", "Ga", "As", "Ga", "As", "Ga", "As", "As", "In", "As", "In", "As", "In", "Ga", "As", "Ga", "As", "Ga", "As", "As", "In", "As", "In", "As", "In", "Ga", "As", "Ga", "As", "Ga", "As", "As", "As", "As", "In", "In", "In", "Ga", "Ga", "Ga", "As", "As", "As", "As", "As", "As", "In", "In", "In", "Ge", "Pt", "Pt", "Ge", "Ge", "Ge", "Ge", "Ge", "Pt", "Ge", "Ge", "Pt", "Ge", "Pt", "Pt", "Ge", "Ge", "Ge", "Pt", "Pt", "Ge", "Ge", "Ge", "Ge", "Ge", "Ge", "Ge", "Ge", "Pt", "Pt", "Pt", "Pt", "Ge", "Ge", "Ge", "Ge"], "cartesian_positions_angstrom": [[-8.752, 1.532, -18.388], [-4.099, 5.521, -18.395], [-10.361, 5.54, -18.348], [-6.421, 0.614, -18.425], [-0.217, 0.574, -18.399], [-2.549, 1.581, -18.298], [-9.518, 3.526, -17.172], [-7.211, 4.569, -17.002], [-3.372, 3.618, -16.95], [-11.889, 2.559, -16.896], [-1.042, 4.549, -16.862], [-5.637, 2.576, -16.851], [-2.517, 1.502, -15.591], [-0.132, 0.555, -15.514], [-6.607, 0.676, -15.519], [-4.225, 5.57, -15.449], [-8.754, 2.071, -15.344], [-10.12, 5.242, -15.193], [-11.112, 2.23, -13.876], [-7.845, 5.01, -13.824], [-0.009, 4.701, -13.615], [-6.236, 2.718, -13.681], [-2.069, 2.963, -13.463], [-4.21, 4.444, -13.267], [-8.216, 5.959, -11.511], [-10.384, 1.329, -11.483], [-12.416, 5.856, -11.368], [-4.184, 5.959, -11.337], [-2.033, 1.314, -11.411], [-6.21, 1.457, -11.372], [-8.317, 4.597, -9.406], [-0.002, 4.508, -9.318], [-4.131, 4.582, -9.288], [-10.365, 2.959, -9.416], [-2.088, 2.935, -9.35], [-6.23, 3.037, -9.307], [-8.315, 5.924, -7.287], [-12.447, 5.92, -7.268], [-4.146, 5.942, -7.237], [-10.377, 1.381, -7.304], [-6.235, 1.371, -7.276], [-2.066, 1.36, -7.26], [-8.308, 4.557, -5.193], [-10.385, 2.96, -5.193], [-4.154, 4.557, -5.193], [-6.231, 2.96, -5.193], [-12.462, 4.557, -5.193], [-2.077, 2.96, -5.193], [-8.308, 0.0, -3.116], [-10.385, 1.363, -3.116], [-4.154, 0.0, -3.116], [-6.231, 1.363, -3.116], [-12.462, 0.0, -3.116], [-2.077, 1.363, -3.116], [-8.308, 4.557, -1.038], [-10.385, 2.96, -1.038], [-4.154, 4.557, -1.038], [-6.231, 2.96, -1.038], [-12.462, 4.557, -1.038], [-2.077, 2.96, -1.038], [-8.308, 0.0, 1.038], [-10.385, 1.363, 1.038], [-4.154, 0.0, 1.038], [-6.231, 1.363, 1.038], [-12.462, 0.0, 1.038], [-2.077, 1.363, 1.038], [-8.308, 4.557, 3.116], [-10.385, 2.96, 3.116], [-4.154, 4.557, 3.116], [-6.231, 2.96, 3.116], [-12.462, 4.557, 3.116], [-2.077, 2.96, 3.116], [-8.308, 0.0, 5.193], [-10.385, 1.363, 5.193], [-4.154, 0.0, 5.193], [-6.231, 1.363, 5.193], [-12.462, 0.0, 5.193], [-2.077, 1.363, 5.193], [-12.453, 4.53, 7.21], [-4.187, 4.552, 7.268], [-8.286, 4.563, 7.283], [-2.079, 2.973, 7.275], [-10.376, 2.96, 7.278], [-6.238, 2.927, 7.308], [-8.294, 6.024, 9.298], [-0.02, 5.752, 9.341], [-4.144, 5.952, 9.319], [-2.043, 1.289, 9.281], [-10.432, 1.314, 9.322], [-6.222, 1.501, 9.518], [-0.032, 4.117, 11.258], [-3.87, 4.736, 11.448], [-8.552, 4.806, 11.481], [-2.292, 2.543, 11.561], [-10.152, 2.637, 11.576], [-6.145, 3.334, 11.638], [-0.737, 5.333, 13.265], [-3.088, 0.44, 13.304], [-9.351, 0.537, 13.337], [-5.376, 1.457, 13.399], [-7.048, 5.563, 13.552], [-11.689, 1.376, 13.641], [-2.352, 2.448, 14.64], [-8.572, 2.504, 14.684], [-6.276, 3.528, 14.742], [-3.918, 4.43, 14.716], [-10.202, 4.443, 14.739], [-0.042, 3.436, 14.875], [-5.46, 1.46, 16.112], [-3.128, 0.459, 16.211], [-9.375, 0.474, 16.203], [-0.827, 5.384, 16.221], [-11.724, 1.442, 16.321], [-7.025, 5.403, 16.321], [-6.245, 3.413, 17.704], [-0.022, 3.429, 17.726], [-8.574, 2.444, 17.617], [-2.365, 2.43, 17.635], [-3.919, 4.423, 17.671], [-10.143, 4.43, 17.65], [-7.02, 5.389, 19.171], [-0.8, 5.405, 19.179], [-5.469, 1.461, 19.149], [-11.691, 1.447, 19.18], [-3.138, 0.464, 19.136], [-9.353, 0.475, 19.126], [-6.241, 3.414, 20.565], [-0.01, 3.426, 20.515], [-8.563, 2.439, 20.623], [-2.364, 2.439, 20.653], [-3.917, 4.417, 20.628], [-10.117, 4.415, 20.585]]}}, {"contact_face": "(010)", "contact_strains_percent": [5.0, 2.8], "area_angstrom2": 73.8, "formula": "As39Ga19Ge46In22Pt24", "electron_barrier_eV": 0.33, "hole_barrier_eV": 0.19, "interface_energy_J_per_m2": 0.4, "rough_electron_barriers_at_the_semiconductors_upper_and_lower_faces_from_the_field_in_its_middle_eV": [0.4, 0.27], "k_mesh": [4, 2, 1], "largest_force_eV_per_angstrom": 0.096, "relaxation_settled": true, "thickest_mixed_layer_angstrom": 0.6, "contact_atoms": 70, "contact_atoms_over_3.6_angstrom_from_the_semiconductors": 44, "structure_from_the_learned_potential": {"lattice_angstrom": [[0.0, 5.92, 0.0], [-12.462, 0.0, 0.0], [3.582, 2.949, 45.39]], "species": ["Ge", "Ge", "Ge", "Ge", "Ge", "Ge", "Ge", "Ge", "Pt", "Pt", "Pt", "Pt", "Ge", "Ge", "Ge", "In", "In", "In", "In", "As", "As", "As", "As", "As", "As", "Ga", "Ga", "Ga", "As", "As", "As", "In", "In", "In", "Ga", "Ga", "Ga", "As", "As", "As", "As", "In", "As", "In", "As", "In", "Ga", "As", "Ga", "As", "Ga", "As", "As", "In", "As", "In", "As", "In", "Ga", "As", "Ga", "As", "Ga", "As", "As", "In", "As", "In", "As", "In", "Ga", "As", "Ga", "As", "Ga", "As", "As", "As", "As", "In", "In", "In", "Ga", "Ga", "Ga", "As", "As", "As", "As", "As", "As", "In", "In", "In", "Ge", "Ge", "Ga", "Ge", "Pt", "Pt", "Pt", "Pt", "Ge", "Ge", "Ge", "Ge", "Ge", "Ge", "Ge", "Ge", "Pt", "Pt", "Pt", "Pt", "Ge", "Ge", "Ge", "Ge", "Ge", "Ge", "Ge", "Ge", "Pt", "Pt", "Pt", "Pt", "Ge", "Ge", "Ge", "Ge", "Ge", "Ge", "Ge", "Ge", "Pt", "Pt", "Pt", "Pt", "Ge", "Ge", "Ge", "Ge", "Ge", "Ge", "Ge", "Ge", "Pt", "Pt", "Pt", "Pt"], "cartesian_positions_angstrom": [[-0.454, 0.612, -18.596], [-3.599, 0.624, -18.553], [-9.794, 0.571, -18.417], [-6.686, 0.576, -18.398], [-2.019, 3.526, -17.071], [-11.429, 3.53, -16.953], [-5.068, 3.532, -16.921], [-8.251, 3.386, -16.78], [-0.559, 1.66, -16.299], [-3.463, 1.657, -16.254], [-10.073, 1.597, -16.09], [-6.441, 1.602, -16.072], [-8.258, 5.774, -15.547], [-11.563, 5.621, -15.527], [-4.95, 5.63, -15.498], [-2.016, 5.486, -15.256], [-2.112, 2.634, -13.863], [-10.277, 2.782, -13.694], [-6.31, 2.789, -13.674], [-12.426, 4.455, -13.411], [-4.182, 4.469, -13.378], [-8.297, 4.562, -13.358], [-2.068, 1.351, -11.511], [-10.379, 1.353, -11.464], [-6.226, 1.354, -11.451], [-12.445, 5.901, -11.399], [-4.158, 5.91, -11.375], [-8.301, 5.911, -11.333], [-12.462, 4.556, -9.327], [-4.144, 4.554, -9.316], [-8.307, 4.542, -9.291], [-2.071, 2.957, -9.41], [-10.389, 2.956, -9.384], [-6.224, 2.961, -9.376], [-12.463, 5.926, -7.26], [-4.147, 5.927, -7.257], [-8.307, 5.929, -7.251], [-2.073, 1.378, -7.297], [-10.387, 1.37, -7.282], [-6.225, 1.369, -7.279], [-8.308, 4.557, -5.193], [-10.385, 2.96, -5.193], [-4.154, 4.557, -5.193], [-6.231, 2.96, -5.193], [-12.462, 4.557, -5.193], [-2.077, 2.96, -5.193], [-8.308, 0.0, -3.116], [-10.385, 1.363, -3.116], [-4.154, 0.0, -3.116], [-6.231, 1.363, -3.116], [-12.462, 0.0, -3.116], [-2.077, 1.363, -3.116], [-8.308, 4.557, -1.038], [-10.385, 2.96, -1.038], [-4.154, 4.557, -1.038], [-6.231, 2.96, -1.038], [-12.462, 4.557, -1.038], [-2.077, 2.96, -1.038], [-8.308, 0.0, 1.038], [-10.385, 1.363, 1.038], [-4.154, 0.0, 1.038], [-6.231, 1.363, 1.038], [-12.462, 0.0, 1.038], [-2.077, 1.363, 1.038], [-8.308, 4.557, 3.116], [-10.385, 2.96, 3.116], [-4.154, 4.557, 3.116], [-6.231, 2.96, 3.116], [-12.462, 4.557, 3.116], [-2.077, 2.96, 3.116], [-8.308, 0.0, 5.193], [-10.385, 1.363, 5.193], [-4.154, 0.0, 5.193], [-6.231, 1.363, 5.193], [-12.462, 0.0, 5.193], [-2.077, 1.363, 5.193], [-0.002, 4.52, 7.211], [-8.293, 4.548, 7.246], [-4.174, 4.548, 7.246], [-2.097, 2.95, 7.296], [-10.372, 2.95, 7.297], [-6.234, 2.926, 7.33], [-12.464, 5.892, 9.243], [-8.306, 5.909, 9.309], [-4.161, 5.907, 9.31], [-2.075, 1.33, 9.36], [-10.391, 1.331, 9.361], [-6.233, 1.37, 9.474], [-8.354, 4.439, 11.29], [-4.119, 4.436, 11.289], [-0.004, 4.546, 11.271], [-10.471, 2.783, 11.564], [-2.001, 2.781, 11.562], [-6.243, 2.744, 11.802], [-9.064, 5.609, 13.362], [-3.387, 5.604, 13.355], [-6.226, 5.569, 13.615], [-12.457, 5.794, 13.44], [-10.6, 1.574, 13.96], [-1.857, 1.571, 13.956], [-7.652, 1.642, 14.151], [-4.798, 1.639, 14.146], [-12.455, 3.342, 14.637], [-9.258, 3.536, 14.81], [-3.191, 3.535, 14.806], [-6.219, 3.52, 14.946], [-1.562, 0.554, 16.273], [-10.901, 0.551, 16.279], [-7.817, 0.609, 16.484], [-4.635, 0.611, 16.476], [-9.375, 4.589, 17.086], [-12.467, 4.552, 16.962], [-3.081, 4.586, 17.083], [-6.218, 4.644, 17.164], [-7.796, 2.754, 17.905], [-10.926, 2.667, 17.765], [-1.533, 2.661, 17.768], [-4.645, 2.745, 17.908], [-9.37, 5.651, 19.388], [-12.471, 5.624, 19.275], [-3.083, 5.628, 19.383], [-6.21, 5.658, 19.464], [-7.797, 1.628, 20.15], [-10.956, 1.62, 20.071], [-1.541, 1.624, 20.082], [-4.615, 1.632, 20.162], [-9.372, 3.51, 20.844], [-12.474, 3.55, 20.807], [-3.079, 3.535, 20.885], [-6.205, 3.503, 20.905], [-7.765, 0.548, 22.433], [-10.927, 0.549, 22.361], [-1.577, 0.581, 22.384], [-4.647, 0.586, 22.458], [-9.352, 4.59, 23.129], [-12.509, 4.595, 23.11], [-3.11, 4.585, 23.188], [-6.172, 4.584, 23.194], [-7.761, 2.7, 23.88], [-10.924, 2.692, 23.812], [-1.569, 2.667, 23.896], [-4.649, 2.669, 23.98], [-9.339, 5.718, 25.374], [-12.484, 5.689, 25.373], [-3.118, 5.627, 25.493], [-6.196, 5.64, 25.491], [-7.755, 1.638, 26.182], [-10.931, 1.671, 26.112], [-1.573, 1.63, 26.201], [-4.65, 1.597, 26.297]]}, "structure_relaxed_in_r2scan": {"lattice_angstrom": [[0.0, 5.92, 0.0], [-12.462, 0.0, 0.0], [3.397, 3.002, 45.305]], "species": ["Ge", "Ge", "Ge", "Ge", "Ge", "Ge", "Ge", "Ge", "Pt", "Pt", "Pt", "Pt", "Ge", "Ge", "Ge", "In", "In", "In", "In", "As", "As", "As", "As", "As", "As", "Ga", "Ga", "Ga", "As", "As", "As", "In", "In", "In", "Ga", "Ga", "Ga", "As", "As", "As", "As", "In", "As", "In", "As", "In", "Ga", "As", "Ga", "As", "Ga", "As", "As", "In", "As", "In", "As", "In", "Ga", "As", "Ga", "As", "Ga", "As", "As", "In", "As", "In", "As", "In", "Ga", "As", "Ga", "As", "Ga", "As", "As", "As", "As", "In", "In", "In", "Ga", "Ga", "Ga", "As", "As", "As", "As", "As", "As", "In", "In", "In", "Ge", "Ge", "Ga", "Ge", "Pt", "Pt", "Pt", "Pt", "Ge", "Ge", "Ge", "Ge", "Ge", "Ge", "Ge", "Ge", "Pt", "Pt", "Pt", "Pt", "Ge", "Ge", "Ge", "Ge", "Ge", "Ge", "Ge", "Ge", "Pt", "Pt", "Pt", "Pt", "Ge", "Ge", "Ge", "Ge", "Ge", "Ge", "Ge", "Ge", "Pt", "Pt", "Pt", "Pt", "Ge", "Ge", "Ge", "Ge", "Ge", "Ge", "Ge", "Ge", "Pt", "Pt", "Pt", "Pt"], "cartesian_positions_angstrom": [[-0.299, 0.241, -18.851], [-3.71, 0.561, -18.379], [-9.559, 0.558, -18.48], [-6.621, 0.562, -18.324], [-1.875, 3.124, -16.93], [-11.022, 3.589, -17.03], [-5.132, 3.546, -16.756], [-8.125, 3.512, -16.803], [0.065, 1.597, -16.777], [-3.688, 1.635, -16.088], [-9.629, 1.527, -16.107], [-6.675, 1.552, -15.979], [-8.176, 5.561, -15.328], [-11.334, 5.607, -15.601], [-4.971, 5.605, -15.301], [-1.794, 5.66, -15.907], [-2.464, 2.819, -13.87], [-10.347, 2.717, -13.748], [-6.401, 2.733, -13.564], [-12.496, 4.463, -13.589], [-4.417, 4.502, -13.194], [-8.398, 4.47, -13.181], [-2.114, 1.389, -11.586], [-10.446, 1.358, -11.473], [-6.307, 1.361, -11.339], [-12.497, 5.885, -11.505], [-4.213, 5.985, -11.28], [-8.374, 5.947, -11.244], [-12.517, 4.583, -9.385], [-4.154, 4.563, -9.281], [-8.376, 4.543, -9.246], [-2.092, 2.945, -9.441], [-10.462, 2.966, -9.39], [-6.262, 3.018, -9.321], [-12.492, 5.922, -7.273], [-4.156, 5.936, -7.237], [-8.339, 5.947, -7.228], [-2.089, 1.387, -7.308], [-10.424, 1.378, -7.291], [-6.245, 1.369, -7.273], [-8.308, 4.557, -5.193], [-10.385, 2.96, -5.193], [-4.154, 4.557, -5.193], [-6.231, 2.96, -5.193], [-12.462, 4.557, -5.193], [-2.077, 2.96, -5.193], [-8.308, 0.0, -3.116], [-10.385, 1.363, -3.116], [-4.154, 0.0, -3.116], [-6.231, 1.363, -3.116], [-12.462, 0.0, -3.116], [-2.077, 1.363, -3.116], [-8.308, 4.557, -1.038], [-10.385, 2.96, -1.038], [-4.154, 4.557, -1.038], [-6.231, 2.96, -1.038], [-12.462, 4.557, -1.038], [-2.077, 2.96, -1.038], [-8.308, 0.0, 1.038], [-10.385, 1.363, 1.038], [-4.154, 0.0, 1.038], [-6.231, 1.363, 1.038], [-12.462, 0.0, 1.038], [-2.077, 1.363, 1.038], [-8.308, 4.557, 3.116], [-10.385, 2.96, 3.116], [-4.154, 4.557, 3.116], [-6.231, 2.96, 3.116], [-12.462, 4.557, 3.116], [-2.077, 2.96, 3.116], [-8.308, 0.0, 5.193], [-10.385, 1.363, 5.193], [-4.154, 0.0, 5.193], [-6.231, 1.363, 5.193], [-12.462, 0.0, 5.193], [-2.077, 1.363, 5.193], [0.025, 4.519, 7.203], [-8.274, 4.565, 7.265], [-4.164, 4.555, 7.24], [-2.08, 2.972, 7.275], [-10.338, 2.954, 7.291], [-6.225, 2.93, 7.332], [-12.432, 5.929, 9.204], [-8.27, 5.914, 9.345], [-4.143, 5.94, 9.281], [-2.043, 1.345, 9.323], [-10.357, 1.347, 9.363], [-6.21, 1.398, 9.494], [-8.282, 4.443, 11.347], [-4.061, 4.45, 11.227], [0.051, 4.551, 11.217], [-10.419, 2.78, 11.589], [-1.951, 2.797, 11.52], [-6.122, 2.744, 11.861], [-9.07, 5.583, 13.42], [-3.435, 5.606, 13.305], [-6.285, 5.547, 13.718], [-12.467, 5.854, 13.32], [-10.608, 1.541, 13.975], [-1.878, 1.541, 13.902], [-7.691, 1.605, 14.329], [-4.849, 1.606, 14.195], [-12.471, 3.343, 14.56], [-9.317, 3.525, 14.848], [-3.192, 3.527, 14.71], [-6.253, 3.509, 15.017], [-1.553, 0.519, 16.181], [-10.914, 0.54, 16.262], [-7.838, 0.532, 16.611], [-4.644, 0.512, 16.486], [-9.476, 4.538, 17.157], [-12.456, 4.499, 16.966], [-2.977, 4.537, 17.008], [-6.224, 4.559, 17.327], [-7.876, 2.704, 17.981], [-10.94, 2.566, 17.784], [-1.498, 2.575, 17.667], [-4.559, 2.7, 17.825], [-9.456, 5.598, 19.45], [-12.446, 5.553, 19.274], [-2.957, 5.574, 19.284], [-6.216, 5.901, 19.554], [-8.078, 1.625, 20.282], [-11.018, 1.6, 20.149], [-1.422, 1.587, 20.023], [-4.31, 1.608, 20.066], [-9.525, 3.568, 20.935], [-12.495, 3.583, 20.798], [-2.95, 3.566, 20.783], [-6.153, 3.234, 20.744], [-7.859, 0.304, 22.525], [-11.018, 0.571, 22.452], [-1.549, 0.619, 22.352], [-4.488, 0.594, 22.328], [-9.679, 4.525, 23.286], [-12.613, 4.579, 23.14], [-2.999, 4.544, 23.108], [-5.921, 4.583, 22.957], [-7.744, 2.901, 23.667], [-11.129, 2.596, 23.914], [-1.614, 2.575, 23.895], [-4.579, 2.614, 23.821], [-9.42, 5.874, 25.559], [-12.679, 5.58, 25.45], [-3.141, 5.524, 25.433], [-6.083, 5.532, 25.281], [-7.483, 1.596, 25.921], [-11.309, 1.614, 26.227], [-1.755, 1.582, 26.215], [-4.61, 1.589, 26.138]]}}, {"contact_face": "(010)", "contact_strains_percent": [2.8, -6.7], "area_angstrom2": 49.2, "formula": "As26Ga12Ge26In12Pt16", "electron_barrier_eV": 0.21, "hole_barrier_eV": 0.3, "interface_energy_J_per_m2": 0.49, "rough_electron_barriers_at_the_semiconductors_upper_and_lower_faces_from_the_field_in_its_middle_eV": [0.09, 0.34], "k_mesh": [4, 4, 1], "largest_force_eV_per_angstrom": 0.078, "relaxation_settled": true, "thickest_mixed_layer_angstrom": 0.0, "contact_atoms": 42, "contact_atoms_over_3.6_angstrom_from_the_semiconductors": 26, "structure_from_the_learned_potential": {"lattice_angstrom": [[0.0, 5.92, 0.0], [-8.308, 0.0, 0.0], [0.682, -0.722, 40.722]], "species": ["Pt", "Pt", "Pt", "Ge", "Ge", "Ge", "Ge", "Ge", "Ge", "Pt", "Pt", "Pt", "As", "As", "As", "As", "Ga", "Ga", "As", "In", "In", "As", "Ga", "Ga", "As", "As", "As", "In", "As", "In", "Ga", "As", "Ga", "As", "As", "In", "As", "In", "Ga", "As", "Ga", "As", "As", "In", "As", "In", "Ga", "As", "Ga", "As", "As", "As", "In", "In", "Ga", "Ga", "As", "As", "As", "As", "In", "In", "Pt", "Ge", "Ge", "Pt", "Pt", "Pt", "Ge", "Ge", "Ge", "Ge", "Ge", "Ge", "Pt", "Pt", "Pt", "Ge", "Ge", "Ge", "Ge", "Ge", "Ge", "Pt", "Pt", "Pt", "Ge", "Ge", "Ge", "Ge", "Ge", "Ge"], "cartesian_positions_angstrom": [[-2.758, 5.269, -17.134], [-5.554, 5.265, -17.133], [-0.001, 5.23, -17.08], [-4.154, 3.243, -16.478], [-6.92, 3.23, -16.233], [-1.392, 3.232, -16.228], [-2.793, 0.357, -14.82], [-5.512, 0.354, -14.82], [-8.308, 0.212, -14.725], [-4.156, 2.433, -14.214], [-1.42, 2.251, -13.929], [-6.892, 2.246, -13.933], [-4.152, 4.747, -13.404], [0.004, 4.205, -13.156], [-6.331, 1.376, -11.583], [-1.964, 1.378, -11.581], [-4.147, 6.059, -11.318], [0.005, 5.79, -11.185], [-4.151, 4.571, -9.347], [-2.074, 2.953, -9.446], [-6.228, 2.952, -9.449], [-8.304, 4.502, -9.162], [-4.152, 5.914, -7.259], [-8.306, 5.974, -7.206], [-2.092, 1.386, -7.307], [-6.21, 1.386, -7.308], [-4.154, 4.557, -5.193], [-6.231, 2.96, -5.193], [-8.308, 4.557, -5.193], [-2.077, 2.96, -5.193], [-4.154, 0.0, -3.116], [-6.231, 1.363, -3.116], [-8.308, 0.0, -3.116], [-2.077, 1.363, -3.116], [-4.154, 4.557, -1.038], [-6.231, 2.96, -1.038], [-8.308, 4.557, -1.038], [-2.077, 2.96, -1.038], [-4.154, 0.0, 1.038], [-6.231, 1.363, 1.038], [-8.308, 0.0, 1.038], [-2.077, 1.363, 1.038], [-4.154, 4.557, 3.116], [-6.231, 2.96, 3.116], [-8.308, 4.557, 3.116], [-2.077, 2.96, 3.116], [-4.154, 0.0, 5.193], [-6.231, 1.363, 5.193], [-8.308, 0.0, 5.193], [-2.077, 1.363, 5.193], [-8.311, 4.531, 7.236], [-4.157, 4.531, 7.236], [-6.234, 2.938, 7.293], [-2.081, 2.944, 7.296], [-0.012, 5.897, 9.282], [-4.145, 5.895, 9.283], [-6.233, 1.32, 9.378], [-2.08, 1.355, 9.405], [-0.082, 4.415, 11.28], [-4.084, 4.412, 11.28], [-6.242, 2.663, 11.652], [-2.085, 2.478, 11.823], [-2.084, 5.357, 12.852], [-4.62, 5.498, 13.42], [-7.857, 5.497, 13.424], [-6.24, 1.465, 14.039], [-0.747, 1.621, 14.209], [-3.424, 1.623, 14.205], [-2.083, 3.733, 14.82], [-4.882, 3.512, 14.925], [-7.598, 3.51, 14.933], [-6.244, 0.589, 16.416], [-0.667, 0.659, 16.499], [-3.501, 0.659, 16.491], [-4.858, 4.503, 17.265], [-7.621, 4.497, 17.278], [-2.084, 4.605, 17.23], [-3.44, 2.566, 18.095], [-6.237, 2.488, 18.08], [-0.725, 2.56, 18.114], [-4.861, 5.484, 19.597], [-7.628, 5.472, 19.624], [-2.08, 5.498, 19.591], [-3.473, 1.583, 20.417], [-6.245, 1.566, 20.437], [-0.701, 1.584, 20.447], [-4.871, 3.587, 21.246], [-7.621, 3.581, 21.29], [-2.08, 3.596, 21.244], [-3.477, 0.566, 22.711], [-6.269, 0.634, 22.794], [-0.68, 0.638, 22.799]]}, "structure_relaxed_in_r2scan": {"lattice_angstrom": [[0.0, 5.92, 0.0], [-8.308, 0.0, 0.0], [0.678, -0.712, 40.69]], "species": ["Pt", "Pt", "Pt", "Ge", "Ge", "Ge", "Ge", "Ge", "Ge", "Pt", "Pt", "Pt", "As", "As", "As", "As", "Ga", "Ga", "As", "In", "In", "As", "Ga", "Ga", "As", "As", "As", "In", "As", "In", "Ga", "As", "Ga", "As", "As", "In", "As", "In", "Ga", "As", "Ga", "As", "As", "In", "As", "In", "Ga", "As", "Ga", "As", "As", "As", "In", "In", "Ga", "Ga", "As", "As", "As", "As", "In", "In", "Pt", "Ge", "Ge", "Pt", "Pt", "Pt", "Ge", "Ge", "Ge", "Ge", "Ge", "Ge", "Pt", "Pt", "Pt", "Ge", "Ge", "Ge", "Ge", "Ge", "Ge", "Pt", "Pt", "Pt", "Ge", "Ge", "Ge", "Ge", "Ge", "Ge"], "cartesian_positions_angstrom": [[-2.753, 5.258, -17.119], [-5.555, 5.247, -17.124], [-0.0, 5.206, -17.062], [-4.15, 3.242, -16.471], [-6.914, 3.212, -16.214], [-1.398, 3.222, -16.201], [-2.817, 0.361, -14.808], [-5.486, 0.355, -14.813], [-8.306, 0.236, -14.708], [-4.154, 2.452, -14.218], [-1.415, 2.231, -13.924], [-6.889, 2.228, -13.931], [-4.15, 4.746, -13.391], [0.003, 4.206, -13.185], [-6.33, 1.366, -11.57], [-1.974, 1.367, -11.566], [-4.152, 6.039, -11.312], [0.001, 5.78, -11.213], [-4.153, 4.571, -9.334], [-2.076, 2.953, -9.456], [-6.231, 2.952, -9.458], [-8.307, 4.508, -9.167], [-4.153, 5.919, -7.256], [-8.307, 5.975, -7.211], [-2.094, 1.387, -7.31], [-6.211, 1.388, -7.311], [-4.154, 4.557, -5.193], [-6.231, 2.96, -5.193], [-8.308, 4.557, -5.193], [-2.077, 2.96, -5.193], [-4.154, 0.0, -3.116], [-6.231, 1.363, -3.116], [-8.308, 0.0, -3.116], [-2.077, 1.363, -3.116], [-4.154, 4.557, -1.038], [-6.231, 2.96, -1.038], [-8.308, 4.557, -1.038], [-2.077, 2.96, -1.038], [-4.154, 0.0, 1.038], [-6.231, 1.363, 1.038], [-8.308, 0.0, 1.038], [-2.077, 1.363, 1.038], [-4.154, 4.557, 3.116], [-6.231, 2.96, 3.116], [-8.308, 4.557, 3.116], [-2.077, 2.96, 3.116], [-4.154, 0.0, 5.193], [-6.231, 1.363, 5.193], [-8.308, 0.0, 5.193], [-2.077, 1.363, 5.193], [-8.312, 4.543, 7.24], [-4.159, 4.542, 7.24], [-6.236, 2.946, 7.29], [-2.081, 2.958, 7.287], [-0.023, 5.914, 9.284], [-4.144, 5.915, 9.282], [-6.238, 1.335, 9.371], [-2.084, 1.374, 9.387], [-0.083, 4.431, 11.272], [-4.091, 4.432, 11.269], [-6.243, 2.648, 11.67], [-2.089, 2.488, 11.825], [-2.086, 5.378, 12.867], [-4.646, 5.475, 13.43], [-7.837, 5.472, 13.435], [-6.243, 1.414, 14.016], [-0.768, 1.594, 14.225], [-3.404, 1.596, 14.216], [-2.088, 3.761, 14.844], [-4.903, 3.486, 14.935], [-7.583, 3.486, 14.945], [-6.244, 0.578, 16.405], [-0.672, 0.659, 16.539], [-3.5, 0.657, 16.525], [-4.858, 4.502, 17.262], [-7.623, 4.495, 17.28], [-2.086, 4.629, 17.258], [-3.441, 2.586, 18.11], [-6.24, 2.5, 18.073], [-0.736, 2.585, 18.133], [-4.86, 5.478, 19.591], [-7.631, 5.463, 19.625], [-2.08, 5.478, 19.631], [-3.474, 1.572, 20.414], [-6.244, 1.553, 20.412], [-0.705, 1.572, 20.44], [-4.881, 3.573, 21.223], [-7.619, 3.558, 21.276], [-2.081, 3.579, 21.228], [-3.479, 0.559, 22.698], [-6.263, 0.632, 22.772], [-0.684, 0.639, 22.796]]}}, {"contact_face": "(110)", "contact_strains_percent": [-0.3, -2.0], "area_angstrom2": 49.2, "formula": "As26Ga13Ge27In14Pt16", "electron_barrier_eV": 0.08, "hole_barrier_eV": 0.44, "interface_energy_J_per_m2": 0.64, "k_mesh": [4, 4, 1], "largest_force_eV_per_angstrom": 0.082, "relaxation_settled": true, "thickest_mixed_layer_angstrom": 0.0, "contact_atoms": 43, "contact_atoms_over_3.6_angstrom_from_the_semiconductors": 28, "structure_from_the_learned_potential": {"lattice_angstrom": [[0.0, 5.92, 0.0], [-8.308, 0.0, 0.0], [3.702, -1.337, 42.565]], "species": ["Ge", "Ge", "Ge", "Ge", "Ge", "Ge", "Pt", "Pt", "Pt", "Pt", "Ge", "Ge", "Ga", "In", "In", "As", "As", "As", "As", "Ga", "Ga", "As", "As", "In", "In", "Ga", "Ga", "As", "As", "As", "In", "As", "In", "Ga", "As", "Ga", "As", "As", "In", "As", "In", "Ga", "As", "Ga", "As", "As", "In", "As", "In", "Ga", "As", "Ga", "As", "As", "As", "In", "In", "Ga", "Ga", "As", "As", "As", "As", "In", "In", "Ge", "Pt", "Pt", "Pt", "Pt", "Ge", "Ge", "Ge", "Ge", "Ge", "Ge", "Ge", "Ge", "Pt", "Pt", "Pt", "Pt", "Ge", "Ge", "Ge", "Ge", "Ge", "Ge", "Ge", "Ge", "Pt", "Pt", "Pt", "Pt", "Ge", "Ge"], "cartesian_positions_angstrom": [[-7.315, 6.072, -18.75], [-7.327, 3.122, -18.74], [-1.465, 3.006, -18.406], [-1.485, 0.232, -18.391], [-4.42, 4.449, -17.394], [-4.41, 1.796, -17.33], [-2.055, 4.584, -16.607], [-6.075, 6.074, -16.534], [-6.402, 3.095, -16.384], [-2.148, 1.646, -16.287], [-8.086, 1.487, -15.761], [-8.111, 4.765, -15.611], [-3.794, 5.982, -15.192], [-2.152, 2.776, -13.788], [-6.144, 2.933, -13.629], [-4.079, 4.525, -13.275], [-0.043, 4.321, -13.212], [-6.194, 1.325, -11.518], [-2.096, 1.379, -11.501], [-0.025, 5.954, -11.382], [-4.118, 5.907, -11.256], [-8.297, 4.574, -9.329], [-4.154, 4.525, -9.252], [-6.243, 2.946, -9.424], [-2.055, 2.965, -9.403], [-8.304, 5.928, -7.254], [-4.154, 5.944, -7.235], [-6.234, 1.382, -7.297], [-2.067, 1.379, -7.295], [-4.154, 4.557, -5.193], [-6.231, 2.96, -5.193], [-8.308, 4.557, -5.193], [-2.077, 2.96, -5.193], [-4.154, 0.0, -3.116], [-6.231, 1.363, -3.116], [-8.308, 0.0, -3.116], [-2.077, 1.363, -3.116], [-4.154, 4.557, -1.038], [-6.231, 2.96, -1.038], [-8.308, 4.557, -1.038], [-2.077, 2.96, -1.038], [-4.154, 0.0, 1.038], [-6.231, 1.363, 1.038], [-8.308, 0.0, 1.038], [-2.077, 1.363, 1.038], [-4.154, 4.557, 3.116], [-6.231, 2.96, 3.116], [-8.308, 4.557, 3.116], [-2.077, 2.96, 3.116], [-4.154, 0.0, 5.193], [-6.231, 1.363, 5.193], [-8.308, 0.0, 5.193], [-2.077, 1.363, 5.193], [-8.223, 4.534, 7.222], [-4.24, 4.509, 7.235], [-2.072, 3.085, 7.193], [-6.239, 2.8, 7.4], [-0.046, 5.942, 9.228], [-4.128, 5.908, 9.233], [-2.106, 1.378, 9.162], [-6.226, 1.336, 9.691], [-0.719, 4.44, 11.073], [-3.184, 4.808, 11.367], [-1.858, 1.895, 11.697], [-6.063, 3.06, 12.005], [-6.136, 0.312, 12.714], [-7.937, 4.695, 13.287], [-3.684, 3.276, 13.288], [-3.768, 0.302, 13.36], [-8.068, 1.718, 13.507], [-1.487, 6.083, 14.315], [-1.444, 3.313, 14.369], [-4.357, 1.826, 15.26], [-4.408, 4.699, 15.303], [-6.874, 4.704, 15.592], [-6.815, 1.778, 15.661], [-1.52, 0.278, 16.781], [-1.519, 3.254, 16.816], [-7.504, 0.278, 17.594], [-7.506, 3.25, 17.618], [-3.378, 4.731, 17.609], [-3.366, 1.769, 17.591], [-5.206, 0.291, 18.485], [-5.204, 3.242, 18.5], [-8.152, 4.73, 19.586], [-8.149, 1.756, 19.577], [-2.318, 4.734, 19.885], [-2.314, 1.762, 19.878], [-5.261, 0.287, 20.969], [-5.278, 3.245, 20.98], [-2.952, 0.294, 21.865], [-2.962, 3.248, 21.843], [-7.11, 4.735, 21.87], [-7.111, 1.752, 21.862], [-0.645, 0.283, 22.739], [-0.646, 3.242, 22.7]]}, "structure_relaxed_in_r2scan": {"lattice_angstrom": [[0.0, 5.92, 0.0], [-8.308, 0.0, 0.0], [3.674, -1.341, 42.576]], "species": ["Ge", "Ge", "Ge", "Ge", "Ge", "Ge", "Pt", "Pt", "Pt", "Pt", "Ge", "Ge", "Ga", "In", "In", "As", "As", "As", "As", "Ga", "Ga", "As", "As", "In", "In", "Ga", "Ga", "As", "As", "As", "In", "As", "In", "Ga", "As", "Ga", "As", "As", "In", "As", "In", "Ga", "As", "Ga", "As", "As", "In", "As", "In", "Ga", "As", "Ga", "As", "As", "As", "In", "In", "Ga", "Ga", "As", "As", "As", "As", "In", "In", "Ge", "Pt", "Pt", "Pt", "Pt", "Ge", "Ge", "Ge", "Ge", "Ge", "Ge", "Ge", "Ge", "Pt", "Pt", "Pt", "Pt", "Ge", "Ge", "Ge", "Ge", "Ge", "Ge", "Ge", "Ge", "Pt", "Pt", "Pt", "Pt", "Ge", "Ge"], "cartesian_positions_angstrom": [[-7.297, 6.099, -18.772], [-7.341, 3.133, -18.762], [-1.463, 3.01, -18.407], [-1.461, 0.239, -18.379], [-4.444, 4.47, -17.383], [-4.395, 1.76, -17.318], [-2.079, 4.586, -16.603], [-6.134, 6.089, -16.526], [-6.375, 3.091, -16.436], [-2.155, 1.618, -16.272], [-8.085, 1.552, -15.664], [-8.134, 4.733, -15.696], [-3.794, 5.95, -15.214], [-2.143, 2.78, -13.801], [-6.171, 2.917, -13.633], [-4.1, 4.52, -13.276], [-0.032, 4.36, -13.26], [-6.196, 1.326, -11.508], [-2.102, 1.384, -11.501], [-0.026, 5.962, -11.383], [-4.119, 5.901, -11.254], [-8.303, 4.572, -9.333], [-4.157, 4.522, -9.249], [-6.245, 2.948, -9.421], [-2.06, 2.964, -9.4], [-8.305, 5.926, -7.256], [-4.156, 5.941, -7.237], [-6.237, 1.38, -7.296], [-2.07, 1.375, -7.294], [-4.154, 4.557, -5.193], [-6.231, 2.96, -5.193], [-8.308, 4.557, -5.193], [-2.077, 2.96, -5.193], [-4.154, 0.0, -3.116], [-6.231, 1.363, -3.116], [-8.308, 0.0, -3.116], [-2.077, 1.363, -3.116], [-4.154, 4.557, -1.038], [-6.231, 2.96, -1.038], [-8.308, 4.557, -1.038], [-2.077, 2.96, -1.038], [-4.154, 0.0, 1.038], [-6.231, 1.363, 1.038], [-8.308, 0.0, 1.038], [-2.077, 1.363, 1.038], [-4.154, 4.557, 3.116], [-6.231, 2.96, 3.116], [-8.308, 4.557, 3.116], [-2.077, 2.96, 3.116], [-4.154, 0.0, 5.193], [-6.231, 1.363, 5.193], [-8.308, 0.0, 5.193], [-2.077, 1.363, 5.193], [-8.211, 4.529, 7.212], [-4.231, 4.51, 7.221], [-2.062, 3.082, 7.211], [-6.224, 2.804, 7.387], [-0.011, 5.928, 9.228], [-4.138, 5.89, 9.236], [-2.098, 1.33, 9.138], [-6.21, 1.365, 9.653], [-0.722, 4.445, 11.077], [-3.198, 4.81, 11.382], [-1.883, 1.916, 11.679], [-6.052, 3.076, 12.0], [-6.122, 0.316, 12.858], [-7.958, 4.722, 13.322], [-3.685, 3.276, 13.308], [-3.746, 0.299, 13.385], [-8.063, 1.752, 13.499], [-1.476, 6.141, 14.351], [-1.451, 3.316, 14.387], [-4.365, 1.834, 15.258], [-4.414, 4.715, 15.32], [-6.866, 4.709, 15.615], [-6.822, 1.798, 15.688], [-1.514, 0.288, 16.817], [-1.52, 3.266, 16.826], [-7.501, 0.286, 17.609], [-7.506, 3.266, 17.632], [-3.38, 4.74, 17.627], [-3.385, 1.784, 17.602], [-5.213, 0.286, 18.5], [-5.21, 3.267, 18.53], [-8.159, 4.74, 19.598], [-8.174, 1.773, 19.583], [-2.318, 4.75, 19.907], [-2.325, 1.787, 19.892], [-5.28, 0.3, 20.965], [-5.296, 3.249, 20.998], [-2.974, 0.314, 21.868], [-2.983, 3.264, 21.868], [-7.118, 4.746, 21.891], [-7.128, 1.752, 21.866], [-0.665, 0.3, 22.752], [-0.659, 3.246, 22.714]]}}], "notes_on_the_results": {"notes": ["in cell 3 the two interfaces together are rich in the semiconductor's anions, as the search could choose among a face's endings and add atoms; a real contact with fewer to draw on could have another barrier", "at electron barriers under 0.17 eV the Fermi level is inside r²SCAN's own conduction band, whose electrons may hold the barrier up", "the search could add or remove atoms at the chemical potentials given, as if from a reservoir, and the interface energy includes what that gained; had the two crystals been their only source, with pure elements left over or the alloy's proportions shifted, the same cells would give 0.72 J/m², or less if those elements reacted in turn", "the calculated gap is 0.2 to 0.4 eV narrower than the measured one"]}, "run_times": ["structure search with the learned potential PET-MAD, 7 runs (92 to 150 atoms): 416 to 985 s each on 16 vCPUs (AMD EPYC).", "r²SCAN relaxation in our DFT code, 4 runs (92 to 150 atoms): 93 to 554 s each on 16 vCPUs (AMD EPYC, Intel Xeon).", "r²SCAN single point in our DFT code (132 atoms): 543 s on 16 vCPUs (AMD EPYC).", "r²SCAN single point in our DFT code, 3 runs (92 to 150 atoms): 143 to 200 s each on 16 vCPUs (AMD EPYC)."]}